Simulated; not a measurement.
{"formula": "Ni2PtSi2", "space_group": "P4/mbm", "property": "electric field gradients and quadrupole couplings", "method": {"name": "r²SCAN", "program": "our DFT code", "known_error": "These runs use's own PAW data, which differ from the ground state's."}, "notes": ["The gradients are for atoms at rest. Vzz is the tensor's principal value of largest size. A coupling is the size of eQVzz/h, for the isotope's tabulated quadrupole moment Q (Stone, IAEA, INDC(NDS)-0833, 2021).", "Spin–orbit coupling is left out, which can move the gradients at and beside Pt. In our tests it moved some heavy elements' by next to nothing, and Bi's in Bi₂Se₃ by over half.", "We haven't compared a gradient at Pt with measurement, so the known error doesn't cover it."], "caution": "Some of these results are doubtful; see the notes after them.", "values": {"sites": {"Ni": {"Vzz_1e21_V_per_m2": -1.51, "asymmetry": 0.89, "isotope": "61Ni", "quadrupole_coupling_size_MHz": 5.91, "highest_NQR_line_MHz": 3.32}, "Pt": {"Vzz_1e21_V_per_m2": -3.59, "asymmetry": 0.0, "Vzz_axis": "along c"}, "Si": {"Vzz_1e21_V_per_m2": -1.91, "asymmetry": 0.97}}}, "structure": {"cell": {"a": 6.461, "c": 2.895}, "sites": [["Ni", "4g", 0.14, 0.64, 0], ["Pt", "2b", 0, 0, 0.5], ["Si", "4h", 0.3536, 0.8536, 0.5]], "relaxed_in": "r²SCAN", "starting_structure": "a calculated one from the Alexandria database"}, "ground_state": {"method": "r²SCAN", "program": "our DFT code", "energy_above_hull_meV_per_atom": 98, "magnetic_order": "none"}, "notes_on_the_results": {"notes": ["By Löwdin's projections in our DFT code, Pt's d orbitals hold 9.07 electrons, and dxy + dx²−y² − (dxz + dyz)/2 − dz² is −0.24, with z along the axis of Vzz. These counts move charge from anions to cations, so they compare only between sites with like neighbours, and to about 0.03 electron. A positive imbalance makes Vzz more positive, but uneven p orbitals, which aren't counted, often outweigh it.", "The gradient at Pt is what is left of large parts that cancel.", "The gradient at Ni is less sure than the known error says. In our repeats of gradients over 0.3 × 10²¹ V/m² that passed our other checks, our DFT code's and VASP's sizes differed by over a quarter at 17 of 48 sites of Ni, against 4% of the sites of most other elements.", "At Ni and Si, a coarser mesh of k-points may change the gradient by up to a quarter, or by 0.04 × 10²¹ V/m² where it is small.", "Where the asymmetry is near 1, Vzz's sign and axis say little."]}, "run_times": {"this_property": ["Our DFT code, r²SCAN single point with electric field gradients (10 atoms, 3,078 k-points): 86 s on 4 vCPUs (Intel Xeon).", "Our DFT code, r²SCAN single point with electric field gradients on a coarser k-mesh as a check (10 atoms, 1,470 k-points): 44 s on 4 vCPUs (Intel Xeon).", "Our DFT code, r²SCAN single point (10 atoms, 704 k-points): 39 s on 4 vCPUs (Intel Xeon).", "Together these used 11 vCPU-minutes."]}}